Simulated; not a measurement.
{"formula": "LiSiBO4", "space_group": "I-4", "property": "Raman spectrum", "method": {"name": "harmonic modes at Γ, from force constants, Born charges and Raman tensors by perturbation theory in r²SCAN, with Placzek's formula for a powder's areas at 532 nm and 300 K, off resonance", "program": "The DFT code, with our own scripts for the modes, their symmetries and their areas", "known_error": "In our tests on 40 insulators, half of 110 measured Raman lines were met within 1.4%, and nine in ten within 7%; the line of largest area was the one that is measured strongest in 8 of 10 crystals (whose spectra we took from memory), and no efficiency was set against a measured one."}, "notes": ["Strongest means of largest area. Widths aren't calculated, and a narrow line may stand taller.", "Only a few kinds of bond are examined in naming a mode's motion, so it may also stretch others.", "Stability away from Γ wasn't calculated.", "The remaining notes are on the crystal's structure and ground state.", "The gap in r²SCAN is typically 20 to 30% too narrow, by our tests."], "structure": {"cell": {"a": 4.391, "c": 6.829}, "sites": [["Li", "2a", 0, 0, 0], ["Si", "2b", 0, 0, 0.5], ["B", "2c", 0, 0.5, 0.25], ["O", "8g", 0.1552, 0.2719, 0.3719]], "relaxed_in": "r²SCAN", "starting_structure": "a calculated one from the Materials Project"}, "values": {"lines_allowed_by_symmetry": 13, "strongest_line_cm-1": 522, "strongest_line_percent_of_area": 69, "strongest_line_efficiency_1e-9_per_cm_per_sr": 43, "total_efficiency_1e-9_per_cm_per_sr": 62, "lines": [{"frequency_cm-1": 273, "symmetry": "E", "area_percent_of_strongest": 13, "kinetic_energy_and_motion": "O 96%"}, {"frequency_cm-1": 288, "symmetry": "B", "area_percent_of_strongest": 2, "kinetic_energy_and_motion": "Li 93%"}, {"frequency_cm-1": 406, "symmetry": "E", "area_percent_of_strongest": "<1", "kinetic_energy_and_motion": "Li 91%"}, {"frequency_cm-1": 455, "symmetry": "A", "area_percent_of_strongest": 3, "kinetic_energy_and_motion": "O 100%"}, {"frequency_cm-1": 521, "symmetry": "B", "area_percent_of_strongest": 1, "kinetic_energy_and_motion": "O 62%, Si 37%"}, {"frequency_cm-1": 522, "symmetry": "A", "area_percent_of_strongest": 100, "kinetic_energy_and_motion": "O 100%"}, {"frequency_cm-1": 601, "symmetry": "E", "area_percent_of_strongest": "<1", "kinetic_energy_and_motion": "O 54%, Si 37%"}, {"frequency_cm-1": 609, "symmetry": "B", "area_percent_of_strongest": "<1", "kinetic_energy_and_motion": "O 95%"}, {"frequency_cm-1": 891, "symmetry": "B", "area_percent_of_strongest": 1, "kinetic_energy_and_motion": "B 46%, Si 29%, O 25%"}, {"frequency_cm-1": 919, "symmetry": "E", "area_percent_of_strongest": 6, "kinetic_energy_and_motion": "B 62%, O 20%, Si 18%; stretches B–O"}, {"frequency_cm-1": 939, "symmetry": "B", "area_percent_of_strongest": 2, "kinetic_energy_and_motion": "O 55%, B 40%; stretches B–O"}, {"frequency_cm-1": 961, "symmetry": "E", "area_percent_of_strongest": 4, "kinetic_energy_and_motion": "O 65%, B 19%, Si 16%; stretches B–O"}, {"frequency_cm-1": 1003, "symmetry": "A", "area_percent_of_strongest": 12, "kinetic_energy_and_motion": "O 100%"}], "optical_modes_by_where_symmetry_allows_them": {"Raman": "3A", "Raman and infrared": "5B + 5E"}, "mean_electronic_permittivity": 2.61}, "ground_state": {"method": "r²SCAN", "program": "dft", "energy_above_hull_meV_per_atom": 0, "magnetic_order": "none"}, "notes_on_the_results": {"notes": ["In the vibration at 522 cm⁻¹, with the largest move of an atom taken as 0.1 Å, the first-order changes of length include +0.04 Å for B–O (1.47 Å long), +0.04 Å for Si–O (1.63 Å long) and −0.08 Å for Li–O (2.02 Å long).", "Polar modes are given at their transverse frequencies, with only the Raman area that is scattered within about 15 cm⁻¹ of those. Their longitudinal and oblique waves scatter at other frequencies, up to 1182 cm⁻¹, and are left out of the lines, the total and the shares."]}, "run_times": {"this_property": ["r²SCAN DFPT Γ-point phonons, permittivity and Born charges with their ground state (7 atoms, 128 k-points, further k-points of its own for the field's response): 18 s on 4 vCPUs (AMD EPYC).", "r²SCAN DFPT Raman tensors and χ⁽²⁾ with their ground state (7 atoms, 4×4×4 k-mesh, further k-points of its own for the field's response): 7 s on 16 vCPUs (Intel Xeon).", "Together these used 3.1 vCPU-minutes."]}}